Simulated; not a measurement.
{"formula": "CeCu2Si2", "space_group": "I4/mmm", "property": "relaxed structure and ground state", "method": {"name": "optB88-vdW", "program": "VASP 6.6.1", "in_general": "The crystal is relaxed with density functional theory in VASP, a plane-wave PAW code, using optB88-vdW, a nonlocal van der Waals functional, with spin. DFT starts from a learned potential's guess (PET-MAD or PET-OMat) where that lies near the starting structure, and from the starting structure too where the guess goes far. A few collinear magnetic orders are tried wherever a moment survives, and the relaxation keeps the starting symmetry unless such an order lowers it. All this is at 0 K, for perfectly ordered crystals, without zero-point energy, spin–orbit coupling or a Hubbard U. VASP gives the energies, forces and stresses, and our own optimiser moves the atoms and the cell, with the stress corrected for the finite cutoff.", "caveats": ["A partly filled f shell can have several states, which VASP didn't search, so this one may not be the lowest. We haven't tested this functional against measurements on such crystals."]}, "notes": ["Ce's 4f electrons are in the valence. Functionals often place such levels poorly, and we haven't tested optB88-vdW on them.", "A partly filled f shell can have several states, which VASP didn't search, so this one may not be the lowest. We haven't tested this functional against measurements on such crystals."], "structure": {"cell": {"a": 4.104, "c": 9.831}, "sites": [["Ce", "2a", 0, 0, 0], ["Cu", "4d", 0, 0.5, 0.25], ["Si", "4e", 0, 0, 0.3793]], "relaxed_in": "optB88-vdW", "starting_structure": "a measured one from the Crystallography Open Database", "before_relaxation": {"space_group": "I4/mmm", "cell": {"a": 4.092, "c": 9.91}, "sites": [["Ce", "2a", 0, 0, 0], ["Cu", "4d", 0, 0.5, 0.25], ["Si", "4e", 0, 0, 0.3794]]}}, "values": {"volume_Å3_per_atom": 16.56, "density_g_per_cm3": 6.48, "formation_energy_eV_per_atom": -0.525, "band_gap_eV": 0.0, "magnetic_order": "antiferromagnetic", "net_spin_moment_μB_per_formula_unit": 0.0, "largest_atomic_spin_moment_μB": 0.53}, "measured": ["Measured at 198 K: a = 4.092 Å and c = 9.910 Å (Cao et al., Crystal Growth & Design, 2011; COD 4500157). The relaxed volume is 0.2% smaller. In the measured cell, the relaxed fractional coordinates put every atom within 0.01 Å of its measured place."], "notes_on_the_results": {"notes": ["Relaxed CeCu₂Si₂: space group I4/mmm, 5 atoms in the primitive cell, 16.56 Å³ per atom, 6.48 g/cm³", "Neighbours: Ce has 8 Si at 3.14 Å and 8 Cu at 3.20 Å [2 more Si at 3.73 Å]. Cu has 4 Si at 2.41 Å, 4 Cu at 2.90 Å and 4 Ce at 3.20 Å. Si has 1 Si at 2.37 Å, 4 Cu at 2.41 Å and 4 Ce at 3.14 Å [1 more Ce at 3.73 Å].", "Formation energy: −0.525 eV per atom, from fcc Ce (space group Fm-3m), fcc Cu (space group Fm-3m) and Si (space group Fd-3m).", "Magnetism: undecided, since the lowest states are too close to rank with confidence. One has a net moment of 0.4 μB per formula unit, and the results here are for another, which is antiferromagnetic, with no net moment. Spins are parallel out to 4.10 Å, and opposed in all of the Ce–Ce pairs at 5.71 Å and in none at 5.80 Å. The spins form alternating (001) layers, 4.9 Å apart. The moments within atomic spheres, whose radii are about 0.4 of each atom's shortest bond and so grow with it, are Ce ±0.53 μB. DFT often gives a metal weak moments that the real one lacks, so these may not be real.", "This is the lowest state found from five collinear starts. On the structure relaxed from parallel spins, rougher runs with fewer k-points give the states these energies in meV per Ce, by the share of Ce–Ce pairs that are opposed: this order (none at 4.10 Å and all at 5.71 Å), −6.3; half at 4.10 Å and half at 5.71 Å, −5.2; all at 4.10 Å and half at 5.71 Å, −0.8; parallel (0.4 μB on Ce), 0. With the full k-points, and relaxed only where that promised a gain, this state lies 5.4 meV per Ce below parallel spins. This order promised next to none, so its structure is the one to which the parallel start relaxed. The list leaves out the state without moments, which lies at +0.2.", "Band gap (optB88-vdW): none, so it is a metal. The density of states at the Fermi level, averaged over about 0.1 eV, is 0.95 per eV per atom."]}, "run_times": {"this_calculation": ["VASP, optB88-vdW single point, 8 runs: from 27 s (5 atoms, 75 k-points, spin-polarised, light settings) to 5.0 min (10 atoms, 144 k-points, spin-polarised, light settings) on 16 vCPUs, summing to 18 min.", "The learned potential PET-OMat, finite-difference Hessian to precondition DFT's relaxation (5 atoms): 10 s on 4 vCPUs (Intel Xeon).", "VASP, optB88-vdW relaxation (5 atoms, 243 k-points, spin-polarised, 4 steps): 2.9 min on 16 vCPUs (Intel Xeon).", "VASP, optB88-vdW single point with band energies (10 atoms, 288 k-points, bands at 91 k-points, spin-polarised): 4.4 min on 16 vCPUs (AMD EPYC).", "Together these used 6.8 vCPU-hours."]}}